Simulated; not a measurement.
{"formula": "Mg2Co2Si", "space_group": "P4/mbm", "property": "Bader charges", "method": {"name": "r²SCAN, with Bader's analysis of the density", "program": "our DFT code", "known_error": "In our tests on over 100 crystals, our DFT code's and VASP's mean charges of an element differed by 0.01 e in the median, and by about 0.3 e at most, in perchlorates, where our DFT code's match a calculation with all the electrons."}, "notes": ["A Bader charge is not an oxidation state: in a salt it's usually smaller, and in an alloy it also counts how the atoms share the space.", "Our own script averages the atoms' charges, and gives any maximum of the density on a bond between two like atoms of a non-metal or metalloid to those atoms.", "Electrons between the atoms, as in an electride, count as an atom's unless the density has a maximum there.", "The remaining notes are on the crystal's structure and ground state.", "r²SCAN puts the magnetic metals Cr, Fe and Co too low in energy beside many of their compounds, so one that has been made can seem unstable, most of all where that element is among its competing phases.", "r²SCAN can give a metal moments that are too large, or that the real one lacks, and can choose the wrong order."], "values": {"mean_charges_e": {"Mg": 1.56, "Co": -1.38, "Si": -0.35}, "mean_basin_volumes_Å3": {"Mg": 5.9, "Co": 20.3, "Si": 18.9}}, "structure": {"cell": {"a": 5.79, "c": 4.258}, "sites": [["Mg", "4g", 0.1708, 0.6708, 0], ["Co", "4h", 0.3624, 0.8624, 0.5], ["Si", "2b", 0, 0, 0.5]], "relaxed_in": "r²SCAN", "starting_structure": "a calculated one from the Alexandria database"}, "ground_state": {"method": "r²SCAN", "program": "our DFT code", "energy_above_hull_meV_per_atom": 101, "magnetic_order": "antiferromagnetic"}, "run_times": {"this_property": ["Our DFT code, r²SCAN single point with Bader charges (20 atoms, 288 k-points, spin-polarised): 35 s on 16 vCPUs (AMD EPYC)."]}}